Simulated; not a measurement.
{"formula": "CrAmO3", "space_group": "Pnma", "property": "Bader charges", "method": {"name": "r²SCAN+U (U = 1 eV on Cr), with Bader's analysis of the density", "program": "our DFT code", "known_error": "In our tests on over 100 crystals, our DFT code's and VASP's mean charges of an element differed by 0.01 e in the median, and by about 0.3 e at most, in perchlorates, where our DFT code's match a calculation with all the electrons."}, "notes": ["A Bader charge is not an oxidation state: in a salt it's usually smaller, and in an alloy it also counts how the atoms share the space.", "Our own script averages the atoms' charges, and gives any maximum of the density on a bond between two like atoms of a non-metal or metalloid to those atoms.", "The values leave out spin–orbit coupling.", "The remaining notes are on the crystal's structure and ground state.", "Nearly all the compounds of Am from which the hull is built are copies of like elements' compounds, so a missing competing phase is likelier than usual.", "A partly filled 5f shell has several states in r²SCAN, and a calculation can end in one that is up to 0.1 eV per atom above the lowest, with another gap and another ranking of the magnetic orders. In our tests against measurement, r²SCAN bound trivalent americium too weakly, by about 0.8 eV for each Am atom, and tetravalent by 0.4. So it can make americium divalent where it really isn't.", "The ground state's moments on americium are the spins alone, without the orbital moments that spin–orbit coupling brings. In trivalent americium, the usual kind, the orbital moment cancels the spin, so americium may really have no moment.", "r²SCAN puts the filled 5f levels of americium too high and the empty ones too low, so the real gap may be much wider than r²SCAN's, as it was by 1.5 to 2 eV in our tests of three dioxides.", "r²SCAN+U can choose the wrong magnetic order, or give one to a crystal that really has none."], "values": {"mean_charges_e": {"Cr": 1.86, "Am": 2.07, "O": -1.31}, "mean_basin_volumes_Å3": {"Cr": 7.3, "Am": 16.6, "O": 11.1}}, "structure": {"cell": {"a": 5.451, "b": 7.746, "c": 5.413}, "sites": [["Cr", "4a", 0, 0, 0], ["Am", "4c", 0.035, 0.25, 0.4986], ["O", "4c", 0.4841, 0.25, 0.5674], ["O", "8d", 0.1948, 0.5321, 0.6945]], "relaxed_in": "r²SCAN+U (U = 1 eV on Cr)", "starting_structure": "a guess, made by putting other elements into another crystal's structure, with its cell estimated from like compounds, by learned potentials and a fit to DFT's volumes"}, "ground_state": {"method": "r²SCAN+U", "program": "our DFT code", "energy_above_hull_meV_per_atom": 0, "magnetic_order": "ferrimagnetic"}, "run_times": {"this_property": ["Our DFT code, r²SCAN+U single point with Bader charges (20 atoms, 200 k-points, spin-polarised): 97 s on 16 vCPUs (Intel Xeon)."]}}